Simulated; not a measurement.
{"formula": "CuMg14CoO16", "space_group": "Pmmm", "property": "effective masses", "method": {"name": "r²SCAN+U without spin–orbit coupling or phonons, as the bare bands' conductivity masses, averaged over each edge's carriers at 300 K", "program": "The DFT code and BoltzTraP2 26.3.1"}, "notes": ["A carrier's mass is the harmonic mean over directions.", "The distance to the next band is the least at one k-point, among the states within 0.1 eV of the edge.", "The moments are held in their order, which a real crystal may have lost at 300 K. Another order, even of nearly the same energy, can halve or double a heavy mass.", "Values are capped at 50 mₑ. A heavier mass is only rough, and the interpolation's noise can make it far too light.", "The calculated cell is nearly 32 copies of a smaller one. That folds the bands, so the next band can be the same one, brought from another wavevector.", "These masses can depend strongly on the U, and with the same U two codes differed by a quarter in one of our tests. Real carriers in such a crystal may hop as small polarons, which are left out.", "The remaining notes are on the crystal's structure and ground state.", "r²SCAN binds monovalent Cu in oxides too weakly against divalent Cu and the metal, by about 0.1 eV for each Cu atom in our test against measurement. So it makes Cu₂O unstable against CuO and Cu, though the real one is stable.", "r²SCAN+U can choose the wrong magnetic order, or give one to a crystal that really has none.", "With a U, an order of the d orbitals can distort a crystal far more than it really does."], "caution": "Some of these results are doubtful; see the notes after them.", "values": {"electron_mass_mₑ": 4.2, "electron_masses_by_direction_mₑ": {"along a": 1.5, "along b": 24, "along c": "over 50"}, "electron_density_of_states_mass_mₑ": 6.6, "effective_density_of_conduction_states_at_300_K_per_cm3": 4.2e+20, "distance_to_the_next_conduction_band_of_its_spin_eV": 2.03, "hole_mass_mₑ": 4.7, "hole_masses_by_direction_mₑ": {"along a": 2.0, "along c": 7.8, "along b": "over 50"}, "hole_density_of_states_mass_mₑ": 5.6, "effective_density_of_valence_states_at_300_K_per_cm3": 3.3e+20, "distance_to_the_next_valence_band_of_its_spin_eV": 0.61}, "structure": {"cell": {"a": 4.202, "b": 8.358, "c": 8.5}, "sites": [["Cu", "1a", 0, 0, 0], ["Mg", "1c", 0, 0, 0.5], ["Mg", "1e", 0, 0.5, 0], ["Mg", "2o", 0.5, 0.2477, 0], ["Mg", "2p", 0.5, 0.2498, 0.5], ["Mg", "2s", 0.5, 0, 0.2513], ["Mg", "2t", 0.5, 0.5, 0.2499], ["Mg", "4u", 0, 0.2479, 0.2511], ["Co", "1g", 0, 0.5, 0.5], ["O", "1b", 0.5, 0, 0], ["O", "1d", 0.5, 0, 0.5], ["O", "1f", 0.5, 0.5, 0], ["O", "1h", 0.5, 0.5, 0.5], ["O", "2m", 0, 0.2439, 0], ["O", "2n", 0, 0.2501, 0.5], ["O", "2q", 0, 0, 0.2606], ["O", "2r", 0, 0.5, 0.2437], ["O", "4v", 0.5, 0.2502, 0.2495]], "relaxed_in": "r²SCAN+U (U = 2.3 eV on Co)", "starting_structure": "a calculated one from the Materials Project"}, "ground_state": {"method": "r²SCAN+U", "program": "dft", "energy_above_hull_meV_per_atom": 17, "magnetic_order": "antiferromagnetic"}, "notes_on_the_results": {"notes": ["Electrons: 1.50 mₑ along a, 23.5 along b and 4200 along c, with a harmonic mean of 4.23. Their density-of-states mass, with all bands and valleys, is 6.56 mₑ. At the edge's own wavevector, the next band of its spin lies 2.13 eV higher. Among the states within 0.1 eV of the edge, that vertical distance falls to about 2.03 eV.", "Holes: 1.98 mₑ along a, 7.80 along c and 420 along b, with a harmonic mean of 4.71. Their density-of-states mass, with all bands and valleys, is 5.55 mₑ. At the edge's own wavevector, the next band of its spin lies 0.78 eV lower. Among the states within 0.1 eV of the edge, that vertical distance falls to about 0.61 eV.", "The gap of these bands, 0.53 eV, is well under HSE06's, 2.98, but HSE06 can overstate the gaps of such compounds, so either may be the nearer.", "The real crystal may be a metal, without these band edges.", "The remaining notes are on the crystal's structure and ground state.", "The crystal's relaxation began in space group P4/mmm with 32 atoms in the primitive cell, and didn't keep that symmetry.", "Against the structure on which the magnetic orders were first compared, the lowest one's relaxation strains the crystal by up to 1.0% and shifts atoms by up to 0.07 Å.", "The crystal has moments on Cu, which has no U, and in our tests on such compounds the gap in r²SCAN+U was typically a third of HSE06's."], "on_the_method": {"known_error": "We have no test on magnets or on bands as narrow as its electrons' and holes', whose masses depend strongly on the functional and the U, and whose real carriers often hop as small polarons."}}, "run_times": {"this_property": ["r²SCAN+U single point with band energies, 8 runs (64 atoms, 72 k-points, spin-polarised): from 82 s (bands at 1 k-point) to 8.7 min (bands at 160 k-points) on 16 vCPUs (AMD EPYC), summing to 40 min.", "BoltzTraP2, band interpolation and Boltzmann transport (64 atoms, 4 bands, 313 irreducible k-points): 2 s on 4 vCPUs (Intel Xeon).", "Together these used 11 vCPU-hours."]}}